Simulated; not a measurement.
{"formula": "NiCu5Ga2", "space_group": "Pbam", "property": "orbital make-up of the electronic states", "method": {"name": "r²SCAN, with Löwdin's projections of the states", "program": "our DFT code", "known_error": "In our tests on 61 crystals, our DFT code and VASP agreed within 0.05 eV on a centre and 1 point on a share nine times in ten, but another choice of orbitals often changes a share by 10 to 60% of itself, and typically moves a centre by 0.1 eV, or by 0.3 for an early metal's d and 0.7 for a metal's p."}, "notes": ["Our DFT code projects the states on free atoms' orbitals, made orthogonal by Löwdin's method, and our own script averages over energy, so counts and shares are approximate.", "A shell's centre is the mean energy of the middle 80% of its filled states, over all its element's atoms, and its marks are the means around their 10% and 90% points. Its count includes its share of the bonds, so a formally empty shell has one too.", "Energies are from the Fermi level, and states are counted down to −12 eV, or −17 for Ga 4s and Ga 4p. A shell may have gaps between its marks, so its centre is a mean and needn't be a level. Weight in a distant band can pull a mark far out, and the centre too.", "Densities of states are of both spins, and are converged to about 5%, except beside narrow peaks and in dips. Those at the Fermi level are averaged over about 0.1 eV, so beside a steep edge they take in its tail.", "The rest of the states lies in shells that aren't named, such as most elements' outer s, or in no orbital, as between the atoms. Most metals' empty p shells aren't projected on, so their neighbours' counts and shares take in part of that weight."], "structure": {"cell": {"a": 5.153, "b": 10.323, "c": 3.589}, "sites": [["Ni", "2a", 0, 0, 0], ["Cu", "2c", 0, 0.5, 0], ["Cu", "4g", 0.0135, 0.2516, 0], ["Cu", "4h", 0.2408, 0.6276, 0.5], ["Ga", "4h", 0.2327, 0.8801, 0.5]], "relaxed_in": "r²SCAN", "starting_structure": "a calculated one from the Alexandria database"}, "values": {"filled_shells": {"Ni 3d": {"electrons_per_atom": 8.9, "centre_eV": -1.85, "lower_mark_eV": -3.8, "upper_mark_eV": -0.9}, "Cu 3d": {"electrons_per_atom": 9.7, "centre_eV": -3.44, "lower_mark_eV": -4.8, "upper_mark_eV": -2.2}, "Ga 4s": {"electrons_per_atom": 1.3, "centre_eV": -7.3, "lower_mark_eV": -10.1, "upper_mark_eV": -1.8}, "Ga 4p": {"electrons_per_atom": 2.7, "centre_eV": -4.26, "lower_mark_eV": -7.8, "upper_mark_eV": -0.6}}, "states_at_the_fermi_level_per_eV_per_atom": 0.36, "mean_states_per_eV_per_atom_in_ranges_from_the_fermi_level": {"−1.5 to 0 eV": 0.58, "−0.3 to 0 eV": 0.37, "0 to 0.3 eV": 0.34, "0 to 1.5 eV": 0.28}, "shares_at_the_fermi_level_percent": {"Ga 4p": 34, "Ni 3d": 24, "Cu 3d": 19, "Ga 4s": 4, "the rest": 18}, "states_at_the_fermi_level_per_eV_per_atom_of_its_element": {"Ni 3d": 0.68, "Cu 3d": 0.11, "Ga 4s": 0.062, "Ga 4p": 0.49}}, "ground_state": {"method": "r²SCAN", "program": "our DFT code", "energy_above_hull_meV_per_atom": 28, "magnetic_order": "none"}, "notes_on_the_results": {"notes": ["Within 1.5 eV of the Fermi level the density of states, per eV and atom and averaged over about 0.1 eV, is highest (1.47) at −1.35 eV. Within 1.5 eV of the Fermi level it is lowest (0.23) at the upper end of that range."]}, "run_times": {"this_property": ["Our DFT code, r²SCAN single point with density of states (16 atoms, 280 k-points, 1,638-point k-mesh for the density of states): 48 s on 16 vCPUs (AMD EPYC)."]}}